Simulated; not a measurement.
{"formula": "Y3RhPd2Sn3", "space_group": "P-62m", "property": "orbital make-up of the electronic states", "method": {"name": "r²SCAN, with Löwdin's projections of the states", "program": "our DFT code", "known_error": "In our tests on 61 crystals, our DFT code and VASP agreed within 0.05 eV on a centre and 1 point on a share nine times in ten, but another choice of orbitals often changes a share by 10 to 60% of itself, and typically moves a centre by 0.1 eV, or by 0.3 for an early metal's d and 0.7 for a metal's p."}, "notes": ["Our DFT code projects the states on free atoms' orbitals, made orthogonal by Löwdin's method, and our own script averages over energy, so counts and shares are approximate.", "A shell's centre is the mean energy of the middle 80% of its filled states, over all its element's atoms, and its marks are the means around their 10% and 90% points. Its count includes its share of the bonds, so a formally empty shell has one too.", "Energies are from the Fermi level, and states are counted down to −12 eV, or −17 for Y 4d, Sn 5s and Sn 5p. A shell may have gaps between its marks, so its centre is a mean and needn't be a level. Weight in a distant band can pull a mark far out, and the centre too.", "Densities of states are of both spins, and are converged to about 5%, except beside narrow peaks and in dips. Those at the Fermi level are averaged over about 0.1 eV, so beside a steep edge they take in its tail.", "The rest of the states lies in shells that aren't named, such as most elements' outer s, or in no orbital, as between the atoms. Most metals' empty p shells aren't projected on, so their neighbours' counts and shares take in part of that weight.", "The d shell of Y is wide enough to take in part of the neighbours' states, so its weight in the filled states and at the Fermi level can be too high.", "These states are calculated without spin–orbit coupling, which would split Sn 5p."], "structure": {"cell": {"a": 7.63, "c": 3.819}, "sites": [["Y", "3f", 0.4016, 0, 0], ["Rh", "1a", 0, 0, 0], ["Pd", "2d", "1/3", "2/3", 0.5], ["Sn", "3g", 0.7407, 0, 0.5]], "relaxed_in": "r²SCAN", "starting_structure": "a calculated one from the Open Quantum Materials Database"}, "values": {"filled_shells": {"Y 4d": {"electrons_per_atom": 2.0, "centre_eV": -2.44, "lower_mark_eV": -6.2, "upper_mark_eV": -0.4}, "Rh 4d": {"electrons_per_atom": 8.4, "centre_eV": -2.56, "lower_mark_eV": -4.2, "upper_mark_eV": -1.1}, "Pd 4d": {"electrons_per_atom": 9.3, "centre_eV": -3.48, "lower_mark_eV": -4.3, "upper_mark_eV": -2.5}, "Sn 5s": {"electrons_per_atom": 1.3, "centre_eV": -7.83, "lower_mark_eV": -9.3, "upper_mark_eV": -3.8}, "Sn 5p": {"electrons_per_atom": 2.9, "centre_eV": -2.8, "lower_mark_eV": -5.2, "upper_mark_eV": -0.6}}, "states_at_the_fermi_level_per_eV_per_atom": 0.38, "mean_states_per_eV_per_atom_in_ranges_from_the_fermi_level": {"−1.5 to 0 eV": 0.57, "−0.3 to 0 eV": 0.42, "0 to 0.3 eV": 0.36, "0 to 1.5 eV": 0.44}, "shares_at_the_fermi_level_percent": {"Y 4d": 46, "Sn 5p": 25, "Pd 4d": 7, "Rh 4d": 6, "Sn 5s": 1, "the rest": 15}, "states_at_the_fermi_level_per_eV_per_atom_of_its_element": {"Y 4d": 0.52, "Rh 4d": 0.22, "Pd 4d": 0.11, "Sn 5s": 0.013, "Sn 5p": 0.29}}, "ground_state": {"method": "r²SCAN", "program": "our DFT code", "energy_above_hull_meV_per_atom": 0, "magnetic_order": "none"}, "notes_on_the_results": {"notes": ["Within 1.5 eV of the Fermi level the density of states, per eV and atom and averaged over about 0.1 eV, is highest (0.89) at +1.45 eV. Within 1.5 eV of the Fermi level it is lowest (0.24) at +0.65 eV."]}, "run_times": {"this_property": ["Our DFT code, r²SCAN single point with density of states (9 atoms, 324 k-points, 1,700-point k-mesh for the density of states): 23 s on 16 vCPUs (AMD EPYC)."]}}